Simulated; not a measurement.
{"series": "on amorphous InGaZnO₄ with 6.9 OH per nm²: a precursor of Sn binds at O–H and loses NMe₂ as HNMe₂", "what_changes": "the rest of the precursor", "about": "These values are gathered from the members' own records, and the series may have further members that aren't given here. A pair of members is compared in the methods that have both. The methods disagree on it if two put it in opposite orders, each by more than any stated margin, and it's otherwise too close to tell if one is within that margin. Signs are counted likewise. A percentage is null where the mean size is within the margin. Agreement between methods doesn't show that they're right.", "quantities": [{"quantity": "the barrier from the lowest earlier minimum on the surface to the saddle, in eV", "methods_and_checks": ["Plane-wave PAW DFT on slabs in VASP 6.6.1, with no zero-point terms. A learned potential proposed the structures, r²SCAN+rVV10 converged them, and any other method is a single point on those. This sort of step missed our check against measurements. Against 4 measured apparent activation energies, of silanes with silica's OH and of water with Al–CH₃, with zero-point terms added, r²SCAN+rVV10 was off by 0.27 eV on average (31% of their mean size), and too low in 2. On the same structures the error was 0.26 eV (30%) in HSE06-D3(BJ), 0.28 eV (33%) in rev-vdW-DF2, 0.48 eV (56%) in RPBE. Of 5 differences over 0.3 eV between those cases, r²SCAN+rVV10 had the right sign in 3, and was off by 0.45 eV (55%) on average. One reference was measured in supercritical CO₂, and one is our slope through two measured rates. No barrier of a metal precursor, or on a nitride, was checked. As a rough test of energies, one molecule's ligand exchanges in r²SCAN+rVV10 released this share of a whole cycle's measured heat, which includes the film's condensation: 72% for Al₂O₃. These checks, and any counts of repeated searches, are from calculations in our DFT code, another code. On our DFT code's structures for 81 cases, VASP's barriers and energies differed from that code's by a mean 0.016 eV in r²SCAN+rVV10 (1.4% of their mean size), by 0.009 eV or less in HSE06-D3(BJ) and RPBE (under 1%), and by 0.031 eV in rev-vdW-DF2 (3%). In the 38 quickest of 64 cases that were repeated whole, r²SCAN+rVV10's values differed by a median 0.013 eV (1%). But three of those searches ended with another path or site, and had values up to fourfold, or 1.5 eV, apart. RPBE has no dispersion term, so can put a state that dispersion binds, as it does a large adsorbed molecule, far too high. The methods' agreement is therefore also counted without it."], "members": [{"member": "Sn(NMe₂)₄", "note": "A path with no barrier was found."}, {"member": "Sn(iPr)(NMe₂)₃", "note": "Its own record lists a doubt. It lies at whichever site of one amorphous patch its own search chose, so a difference from another member can be that of their sites.", "r²SCAN+rVV10": 0.13, "HSE06-D3(BJ)": 0.24, "rev-vdW-DF2": 0.14, "RPBE": 0.28}, {"member": "Sn(tBu)(NMe₂)₃", "note": "Its own record lists a doubt. It lies at whichever site of one amorphous patch its own search chose, so a difference from another member can be that of their sites.", "r²SCAN+rVV10": 0.42, "HSE06-D3(BJ)": 0.36, "rev-vdW-DF2": 0.39, "RPBE": 0.51}, {"member": "SnMe(NMe₂)₃", "note": "A path with no barrier was found."}], "agreement": {"margin": 0.03, "all methods but RPBE": {"on_each_member's_sign": {"agree": 2, "disagree": 0}, "on_each_pair's_order": {"agree": 1, "disagree": 0}}, "all methods": {"on_each_member's_sign": {"agree": 2, "disagree": 0}, "on_each_pair's_order": {"agree": 1, "disagree": 0}}, "HSE06-D3(BJ) against r²SCAN+rVV10": {"on_each_member's_sign": {"agree": 2, "disagree": 0}, "on_each_pair's_order": {"agree": 1, "disagree": 0}, "mean_difference": 0.025, "mean_absolute_difference_as_percent_of_the_mean_size": 30.9, "mean_absolute_difference_in_changes_between_members_as_percent_of_their_mean_size": 58.6}, "rev-vdW-DF2 against r²SCAN+rVV10": {"on_each_member's_sign": {"agree": 2, "disagree": 0}, "on_each_pair's_order": {"agree": 1, "disagree": 0}, "mean_difference": -0.01, "mean_absolute_difference_as_percent_of_the_mean_size": 7.3, "mean_absolute_difference_in_changes_between_members_as_percent_of_their_mean_size": 13.8}, "RPBE against r²SCAN+rVV10": {"on_each_member's_sign": {"agree": 2, "disagree": 0}, "on_each_pair's_order": {"agree": 1, "disagree": 0}, "mean_difference": 0.12, "mean_absolute_difference_as_percent_of_the_mean_size": 43.6, "mean_absolute_difference_in_changes_between_members_as_percent_of_their_mean_size": 20.7}}}, {"quantity": "the largest rise on the whole way from the reactants to the products, any desorption included, in eV", "methods_and_checks": ["Plane-wave PAW DFT on slabs in VASP 6.6.1, with no zero-point terms. A learned potential proposed the structures, r²SCAN+rVV10 converged them, and any other method is a single point on those. This sort of step missed our check against measurements. Against 4 measured apparent activation energies, of silanes with silica's OH and of water with Al–CH₃, with zero-point terms added, r²SCAN+rVV10 was off by 0.27 eV on average (31% of their mean size), and too low in 2. On the same structures the error was 0.26 eV (30%) in HSE06-D3(BJ), 0.28 eV (33%) in rev-vdW-DF2, 0.48 eV (56%) in RPBE. Of 5 differences over 0.3 eV between those cases, r²SCAN+rVV10 had the right sign in 3, and was off by 0.45 eV (55%) on average. One reference was measured in supercritical CO₂, and one is our slope through two measured rates. No barrier of a metal precursor, or on a nitride, was checked. As a rough test of energies, one molecule's ligand exchanges in r²SCAN+rVV10 released this share of a whole cycle's measured heat, which includes the film's condensation: 72% for Al₂O₃. These checks, and any counts of repeated searches, are from calculations in our DFT code, another code. On our DFT code's structures for 81 cases, VASP's barriers and energies differed from that code's by a mean 0.016 eV in r²SCAN+rVV10 (1.4% of their mean size), by 0.009 eV or less in HSE06-D3(BJ) and RPBE (under 1%), and by 0.031 eV in rev-vdW-DF2 (3%). In the 38 quickest of 64 cases that were repeated whole, r²SCAN+rVV10's values differed by a median 0.013 eV (1%). But three of those searches ended with another path or site, and had values up to fourfold, or 1.5 eV, apart. RPBE has no dispersion term, so can put a state that dispersion binds, as it does a large adsorbed molecule, far too high. The methods' agreement is therefore also counted without it."], "members": [{"member": "Sn(NMe₂)₄", "note": "A path with no barrier was found. The rise from the adsorbed complex is unknown."}, {"member": "Sn(iPr)(NMe₂)₃", "note": "Its own record lists a doubt. It lies at whichever site of one amorphous patch its own search chose, so a difference from another member can be that of their sites.", "r²SCAN+rVV10": 0.57, "HSE06-D3(BJ)": 0.59, "rev-vdW-DF2": 0.52, "RPBE": 1.05}, {"member": "Sn(tBu)(NMe₂)₃", "note": "Its own record lists a doubt. It lies at whichever site of one amorphous patch its own search chose, so a difference from another member can be that of their sites.", "r²SCAN+rVV10": 0.58, "HSE06-D3(BJ)": 0.61, "rev-vdW-DF2": 0.57, "RPBE": 1.06}, {"member": "SnMe(NMe₂)₃", "note": "A path with no barrier was found. The rise from the adsorbed complex is unknown."}], "agreement": {"margin": 0.03, "all methods but RPBE": {"on_each_member's_sign": {"agree": 2, "disagree": 0}, "on_each_pair's_order": {"agree": 0, "disagree": 0, "too_close_to_tell": 1}}, "all methods": {"on_each_member's_sign": {"agree": 2, "disagree": 0}, "on_each_pair's_order": {"agree": 0, "disagree": 0, "too_close_to_tell": 1}}, "HSE06-D3(BJ) against r²SCAN+rVV10": {"on_each_member's_sign": {"agree": 2, "disagree": 0}, "on_each_pair's_order": {"agree": 0, "disagree": 0, "too_close_to_tell": 1}, "mean_difference": 0.025, "mean_absolute_difference_as_percent_of_the_mean_size": 4.3, "mean_absolute_difference_in_changes_between_members_as_percent_of_their_mean_size": null}, "rev-vdW-DF2 against r²SCAN+rVV10": {"on_each_member's_sign": {"agree": 2, "disagree": 0}, "on_each_pair's_order": {"agree": 0, "disagree": 0, "too_close_to_tell": 1}, "mean_difference": -0.03, "mean_absolute_difference_as_percent_of_the_mean_size": 5.2, "mean_absolute_difference_in_changes_between_members_as_percent_of_their_mean_size": null}, "RPBE against r²SCAN+rVV10": {"on_each_member's_sign": {"agree": 2, "disagree": 0}, "on_each_pair's_order": {"agree": 0, "disagree": 0, "too_close_to_tell": 1}, "mean_difference": 0.48, "mean_absolute_difference_as_percent_of_the_mean_size": 83.5, "mean_absolute_difference_in_changes_between_members_as_percent_of_their_mean_size": null}}}, {"quantity": "the saddle's energy from the gas, in eV", "methods_and_checks": ["Plane-wave PAW DFT on slabs in VASP 6.6.1, with no zero-point terms. A learned potential proposed the structures, r²SCAN+rVV10 converged them, and any other method is a single point on those. This sort of step missed our check against measurements. Against 4 measured apparent activation energies, of silanes with silica's OH and of water with Al–CH₃, with zero-point terms added, r²SCAN+rVV10 was off by 0.27 eV on average (31% of their mean size), and too low in 2. On the same structures the error was 0.26 eV (30%) in HSE06-D3(BJ), 0.28 eV (33%) in rev-vdW-DF2, 0.48 eV (56%) in RPBE. Of 5 differences over 0.3 eV between those cases, r²SCAN+rVV10 had the right sign in 3, and was off by 0.45 eV (55%) on average. One reference was measured in supercritical CO₂, and one is our slope through two measured rates. No barrier of a metal precursor, or on a nitride, was checked. As a rough test of energies, one molecule's ligand exchanges in r²SCAN+rVV10 released this share of a whole cycle's measured heat, which includes the film's condensation: 72% for Al₂O₃. These checks, and any counts of repeated searches, are from calculations in our DFT code, another code. On our DFT code's structures for 81 cases, VASP's barriers and energies differed from that code's by a mean 0.016 eV in r²SCAN+rVV10 (1.4% of their mean size), by 0.009 eV or less in HSE06-D3(BJ) and RPBE (under 1%), and by 0.031 eV in rev-vdW-DF2 (3%). In the 38 quickest of 64 cases that were repeated whole, r²SCAN+rVV10's values differed by a median 0.013 eV (1%). But three of those searches ended with another path or site, and had values up to fourfold, or 1.5 eV, apart. RPBE has no dispersion term, so can put a state that dispersion binds, as it does a large adsorbed molecule, far too high. The methods' agreement is therefore also counted without it."], "members": [{"member": "Sn(NMe₂)₄", "note": "A path with no barrier was found."}, {"member": "Sn(iPr)(NMe₂)₃", "note": "Its own record lists a doubt. It lies at whichever site of one amorphous patch its own search chose, so a difference from another member can be that of their sites.", "r²SCAN+rVV10": -1.58, "HSE06-D3(BJ)": -1.42, "rev-vdW-DF2": -1.31, "RPBE": 1.05}, {"member": "Sn(tBu)(NMe₂)₃", "note": "Its own record lists a doubt. It lies at whichever site of one amorphous patch its own search chose, so a difference from another member can be that of their sites.", "r²SCAN+rVV10": -1.56, "HSE06-D3(BJ)": -1.41, "rev-vdW-DF2": -1.31, "RPBE": 1.06}, {"member": "SnMe(NMe₂)₃", "note": "A path with no barrier was found."}], "agreement": {"margin": 0.03, "all methods but RPBE": {"on_each_member's_sign": {"agree": 2, "disagree": 0}, "on_each_pair's_order": {"agree": 0, "disagree": 0, "too_close_to_tell": 1}}, "all methods": {"on_each_member's_sign": {"agree": 0, "disagree": 2}, "on_each_pair's_order": {"agree": 0, "disagree": 0, "too_close_to_tell": 1}}, "HSE06-D3(BJ) against r²SCAN+rVV10": {"on_each_member's_sign": {"agree": 2, "disagree": 0}, "on_each_pair's_order": {"agree": 0, "disagree": 0, "too_close_to_tell": 1}, "mean_difference": 0.155, "mean_absolute_difference_as_percent_of_the_mean_size": 9.9, "mean_absolute_difference_in_changes_between_members_as_percent_of_their_mean_size": null}, "rev-vdW-DF2 against r²SCAN+rVV10": {"on_each_member's_sign": {"agree": 2, "disagree": 0}, "on_each_pair's_order": {"agree": 0, "disagree": 0, "too_close_to_tell": 1}, "mean_difference": 0.26, "mean_absolute_difference_as_percent_of_the_mean_size": 16.6, "mean_absolute_difference_in_changes_between_members_as_percent_of_their_mean_size": null}, "RPBE against r²SCAN+rVV10": {"on_each_member's_sign": {"agree": 0, "disagree": 2}, "on_each_pair's_order": {"agree": 0, "disagree": 0, "too_close_to_tell": 1}, "mean_difference": 2.62, "mean_absolute_difference_as_percent_of_the_mean_size": 167.2, "mean_absolute_difference_in_changes_between_members_as_percent_of_their_mean_size": null}}}, {"quantity": "the adsorption energy, in eV", "methods_and_checks": ["Plane-wave PAW DFT on slabs in VASP 6.6.1, with no zero-point terms. A learned potential proposed the structures, r²SCAN+rVV10 converged them, and any other method is a single point on those. This sort of step missed our check against measurements. Against 4 measured apparent activation energies, of silanes with silica's OH and of water with Al–CH₃, with zero-point terms added, r²SCAN+rVV10 was off by 0.27 eV on average (31% of their mean size), and too low in 2. On the same structures the error was 0.26 eV (30%) in HSE06-D3(BJ), 0.28 eV (33%) in rev-vdW-DF2, 0.48 eV (56%) in RPBE. Of 5 differences over 0.3 eV between those cases, r²SCAN+rVV10 had the right sign in 3, and was off by 0.45 eV (55%) on average. One reference was measured in supercritical CO₂, and one is our slope through two measured rates. No barrier of a metal precursor, or on a nitride, was checked. As a rough test of energies, one molecule's ligand exchanges in r²SCAN+rVV10 released this share of a whole cycle's measured heat, which includes the film's condensation: 72% for Al₂O₃. These checks, and any counts of repeated searches, are from calculations in our DFT code, another code. On our DFT code's structures for 81 cases, VASP's barriers and energies differed from that code's by a mean 0.016 eV in r²SCAN+rVV10 (1.4% of their mean size), by 0.009 eV or less in HSE06-D3(BJ) and RPBE (under 1%), and by 0.031 eV in rev-vdW-DF2 (3%). In the 38 quickest of 64 cases that were repeated whole, r²SCAN+rVV10's values differed by a median 0.013 eV (1%). But three of those searches ended with another path or site, and had values up to fourfold, or 1.5 eV, apart. RPBE has no dispersion term, so can put a state that dispersion binds, as it does a large adsorbed molecule, far too high. The methods' agreement is therefore also counted without it."], "members": [{"member": "Sn(NMe₂)₄", "note": "Its own record lists a doubt. It lies at whichever site of one amorphous patch its own search chose, so a difference from another member can be that of their sites.", "r²SCAN+rVV10": -2.59, "HSE06-D3(BJ)": -2.23, "rev-vdW-DF2": -2.09, "RPBE": 0.97}, {"member": "Sn(iPr)(NMe₂)₃", "note": "Its own record lists a doubt. It lies at whichever site of one amorphous patch its own search chose, so a difference from another member can be that of their sites.", "r²SCAN+rVV10": -1.71, "HSE06-D3(BJ)": -1.65, "rev-vdW-DF2": -1.45, "RPBE": 0.77}, {"member": "Sn(tBu)(NMe₂)₃", "note": "Its own record lists a doubt. It lies at whichever site of one amorphous patch its own search chose, so a difference from another member can be that of their sites.", "r²SCAN+rVV10": -1.98, "HSE06-D3(BJ)": -1.77, "rev-vdW-DF2": -1.7, "RPBE": 0.55}, {"member": "SnMe(NMe₂)₃", "note": "It lies at whichever site of one amorphous patch its own search chose, so a difference from another member can be that of their sites.", "r²SCAN+rVV10": -1.82, "HSE06-D3(BJ)": -1.83, "rev-vdW-DF2": -1.69, "RPBE": 0.18}], "agreement": {"margin": 0.03, "all methods but RPBE": {"on_each_member's_sign": {"agree": 4, "disagree": 0}, "on_each_pair's_order": {"agree": 5, "disagree": 1}}, "all methods": {"on_each_member's_sign": {"agree": 0, "disagree": 4}, "on_each_pair's_order": {"agree": 2, "disagree": 4}}, "HSE06-D3(BJ) against r²SCAN+rVV10": {"on_each_member's_sign": {"agree": 4, "disagree": 0}, "on_each_pair's_order": {"agree": 5, "disagree": 1}, "mean_difference": 0.155, "mean_absolute_difference_as_percent_of_the_mean_size": 7.9, "mean_absolute_difference_in_changes_between_members_as_percent_of_their_mean_size": 45.0}, "rev-vdW-DF2 against r²SCAN+rVV10": {"on_each_member's_sign": {"agree": 4, "disagree": 0}, "on_each_pair's_order": {"agree": 5, "disagree": 0, "too_close_to_tell": 1}, "mean_difference": 0.293, "mean_absolute_difference_as_percent_of_the_mean_size": 14.4, "mean_absolute_difference_in_changes_between_members_as_percent_of_their_mean_size": 40.4}, "RPBE against r²SCAN+rVV10": {"on_each_member's_sign": {"agree": 0, "disagree": 4}, "on_each_pair's_order": {"agree": 2, "disagree": 4}, "mean_difference": 2.64, "mean_absolute_difference_as_percent_of_the_mean_size": 130.5, "mean_absolute_difference_in_changes_between_members_as_percent_of_their_mean_size": 168.9}}}, {"quantity": "the reaction energy, in eV", "methods_and_checks": ["Plane-wave PAW DFT on slabs in VASP 6.6.1, with no zero-point terms. A learned potential proposed the structures, r²SCAN+rVV10 converged them, and any other method is a single point on those. This sort of step missed our check against measurements. Against 4 measured apparent activation energies, of silanes with silica's OH and of water with Al–CH₃, with zero-point terms added, r²SCAN+rVV10 was off by 0.27 eV on average (31% of their mean size), and too low in 2. On the same structures the error was 0.26 eV (30%) in HSE06-D3(BJ), 0.28 eV (33%) in rev-vdW-DF2, 0.48 eV (56%) in RPBE. Of 5 differences over 0.3 eV between those cases, r²SCAN+rVV10 had the right sign in 3, and was off by 0.45 eV (55%) on average. One reference was measured in supercritical CO₂, and one is our slope through two measured rates. No barrier of a metal precursor, or on a nitride, was checked. As a rough test of energies, one molecule's ligand exchanges in r²SCAN+rVV10 released this share of a whole cycle's measured heat, which includes the film's condensation: 72% for Al₂O₃. These checks, and any counts of repeated searches, are from calculations in our DFT code, another code. On our DFT code's structures for 81 cases, VASP's barriers and energies differed from that code's by a mean 0.016 eV in r²SCAN+rVV10 (1.4% of their mean size), by 0.009 eV or less in HSE06-D3(BJ) and RPBE (under 1%), and by 0.031 eV in rev-vdW-DF2 (3%). In the 38 quickest of 64 cases that were repeated whole, r²SCAN+rVV10's values differed by a median 0.013 eV (1%). But three of those searches ended with another path or site, and had values up to fourfold, or 1.5 eV, apart. RPBE has no dispersion term, so can put a state that dispersion binds, as it does a large adsorbed molecule, far too high. The methods' agreement is therefore also counted without it."], "members": [{"member": "Sn(NMe₂)₄", "note": "Its own record lists a doubt. It lies at whichever site of one amorphous patch its own search chose, so a difference from another member can be that of their sites.", "r²SCAN+rVV10": -2.3, "HSE06-D3(BJ)": -2.16, "rev-vdW-DF2": -2.0, "RPBE": -0.71}, {"member": "Sn(iPr)(NMe₂)₃", "note": "Its own record lists a doubt. It lies at whichever site of one amorphous patch its own search chose, so a difference from another member can be that of their sites.", "r²SCAN+rVV10": -2.27, "HSE06-D3(BJ)": -2.14, "rev-vdW-DF2": -2.0, "RPBE": -0.67}, {"member": "Sn(tBu)(NMe₂)₃", "note": "Its own record lists a doubt. It lies at whichever site of one amorphous patch its own search chose, so a difference from another member can be that of their sites.", "r²SCAN+rVV10": -2.28, "HSE06-D3(BJ)": -2.14, "rev-vdW-DF2": -1.99, "RPBE": -0.61}, {"member": "SnMe(NMe₂)₃", "note": "It lies at whichever site of one amorphous patch its own search chose, so a difference from another member can be that of their sites.", "r²SCAN+rVV10": -2.16, "HSE06-D3(BJ)": -2.01, "rev-vdW-DF2": -1.89, "RPBE": -0.75}], "agreement": {"margin": 0.03, "all methods but RPBE": {"on_each_member's_sign": {"agree": 4, "disagree": 0}, "on_each_pair's_order": {"agree": 3, "disagree": 0, "too_close_to_tell": 3}}, "all methods": {"on_each_member's_sign": {"agree": 4, "disagree": 0}, "on_each_pair's_order": {"agree": 0, "disagree": 3, "too_close_to_tell": 3}}, "HSE06-D3(BJ) against r²SCAN+rVV10": {"on_each_member's_sign": {"agree": 4, "disagree": 0}, "on_each_pair's_order": {"agree": 3, "disagree": 0, "too_close_to_tell": 3}, "mean_difference": 0.14, "mean_absolute_difference_as_percent_of_the_mean_size": 6.2, "mean_absolute_difference_in_changes_between_members_as_percent_of_their_mean_size": 14.0}, "rev-vdW-DF2 against r²SCAN+rVV10": {"on_each_member's_sign": {"agree": 4, "disagree": 0}, "on_each_pair's_order": {"agree": 3, "disagree": 0, "too_close_to_tell": 3}, "mean_difference": 0.282, "mean_absolute_difference_as_percent_of_the_mean_size": 12.5, "mean_absolute_difference_in_changes_between_members_as_percent_of_their_mean_size": 25.6}, "RPBE against r²SCAN+rVV10": {"on_each_member's_sign": {"agree": 4, "disagree": 0}, "on_each_pair's_order": {"agree": 0, "disagree": 3, "too_close_to_tell": 3}, "mean_difference": 1.57, "mean_absolute_difference_as_percent_of_the_mean_size": 69.6, "mean_absolute_difference_in_changes_between_members_as_percent_of_their_mean_size": 183.7}}}]}